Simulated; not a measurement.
{"property": "adsorption energy beyond DFT", "adsorbate": "SiH4", "adsorbate_name": "silane", "adsorbate_formula": "H4Si", "surface": "bare W(110)", "series": ["Adsorption of the hydrides of Si, P, S and Cl on bare W(110), changing the element", "Adsorption of the chlorosilanes on bare W(110), changing the number of Cl", "Adsorption of the methylsilanes on bare W(110), changing the number of methyl groups", "Adsorption of the dimethylaminosilanes on bare W(110), changing the number of amino groups", "Adsorption of SiHx on bare W(110), changing the number of H", "Adsorption of the compounds SiX4 on bare W(110), changing the ligands", "Adsorption of the compounds MH4 on bare W(110), changing the central atom M", "Adsorption of SiH4 on the close-packed faces of bare metals, changing the metal", "Adsorption of SiH4 on the metals, nitrides and oxides that meet in selective deposition, changing the surface"], "definition": "The energy of the slab with one adsorbate, less those of the relaxed clean slab and the free adsorbate, so that a negative one means binding. It has no zero-point, thermal or spin–orbit term.", "slab": "The slab was cut from the bulk crystal, with 4 atomic layers. The lowest 2 are held at the bulk's places. Its cell has 64 W, and one adsorbate on one side, which is 0.88 per nm².", "structures": "A value beyond DFT is from single points on r²SCAN+rVV10's lattice and structures, and not at its own minimum. The structure with the adsorbate is the lowest found in which it stays whole, from poses that learned potentials proposed. Its Si is bonded to 3 W of the surface; 3 of its H are each bonded to 1 W of the surface.", "methods": {"RPA": "Exact exchange and the RPA's correlation on PBEsol's orbitals, with PAW, cutoffs of 570 eV for the orbitals and 200 eV for the response, and the DFT code's own corrections for that cutoff and for the mesh. It takes the whole slab, without spin, in a cell 24 Å high, with a shifted 2×2 mesh, and the free adsorbate in a box. The slab has Fermi–Dirac smearing of 0.1 eV.", "the functionals": "Plane-wave PAW DFT, with a dipole correction and Gaussian smearing of 0.2 eV, extrapolated to none. r²SCAN+rVV10 relaxed the slabs at a cutoff of 570 eV with a Γ-centred 3×3 mesh. rev-vdW-DF2, vdW-DF2 and RPBE each relaxed the lowest structure and its references again, with no search of its own (so a looser form may be lower in it) and with the slab scaled to its own lattice, at 510 eV (570 for vdW-DF2). The free adsorbate is in a box, at Γ with 0.01 eV of smearing. The DFT code's cutoffs are the middle of a smooth edge, and its single points have its search for lower electronic states. The slab's runs have no spin."}, "known_errors": {"beyond DFT": "This sort of face and adsorbate is unchecked against measurements. Against 16 measured energies of NH₃ and small organic molecules on Cu, Ag, Au and Pt, RPA erred by 0.12 eV (18%) on average, and missed our marks for changes between like cases; r²SCAN+rVV10 erred by 0.22 eV (31%) in the same cases. In tests of convergence alone, a finer mesh or a higher response cutoff moved the RPA by 0.01 eV (1%) on average.", "the functionals": "Against 16 measured energies of NH₃ and small organic molecules on Cu, Ag, Au and Pt, r²SCAN+rVV10 failed our check. It missed them by 0.22 eV on average (31% of their mean), always binding too strongly, and changes between like cases by 0.22 eV (42%). The other methods' errors in the energies were 11% in rev-vdW-DF2, 34% in vdW-DF2 and 55% in RPBE (4 cases). None of those adsorbates had Si. Against the RPA on its own structures, on Cu, Ru, Mo and TiN, r²SCAN+rVV10 bound molecules more strongly by 0.42 eV on average (44%, in 38 cases), and atoms and radicals by 0.45 eV (12%, in 17). rev-vdW-DF2 did so by 21% and 13%. In 70 random cases, two searches that were at least as thorough as this one differed by over 0.05 eV in five (by up to 1.2 eV, or about 50%), and in a sixth only one of them found a minimum with the molecule whole. So a lower structure is missed in a few per cent or more. In 25 cases, 1.3 to 2 times the area moved the energy by 0.02 eV on average (1%), and 0.19 at most. On ten metallic faces two more held layers moved CO's and O's energies by 0.06 eV on average (2%), and by 0.13 at most."}, "notes": ["In r²SCAN+rVV10 the search also met a lower product of a reaction, so the whole adsorbate is at best metastable."], "doubts": ["Some of these results are doubtful; see the notes after them."], "adsorption_energy_eV": {"RPA": -2.57, "r²SCAN+rVV10": -3.14, "rev-vdW-DF2": -2.69, "vdW-DF2": -1.44, "RPBE": -2.18}, "agreement": "All the methods agree on the sign.", "structure": {"about": "In Å, from the slab's nearest atom, with z along the outward normal.", "cell_ang": [[10.951, 0.0, 0.0], [-3.65, 10.325, 0.0], [0.0, 0.0, 24.0]], "adsorbate": ["Si 1.33 1.04 1.86", "H 2.10 2.61 1.79", "H 0.10 -0.21 1.80", "H 1.21 1.12 3.33", "H 2.75 0.03 1.87"], "nearest_atoms_of_the_slab": ["W 0.00 0.00 0.00", "W 1.87 2.64 0.00", "W 2.83 -0.02 0.03", "W 4.62 2.60 -0.06", "W 0.95 -2.58 -0.06", "W -0.89 2.61 -0.02", "W 5.52 0.02 -0.03", "W 3.69 -2.57 -0.03", "W -2.73 0.03 -0.04", "W 0.93 5.20 -0.04", "W 3.68 5.19 -0.06", "W -1.80 -2.56 -0.06"]}, "notes_on_the_results": {"doubts": ["The RPA's value includes a correction of +0.24 eV for its mesh, which may be too coarse.", "It counts as whole, but has 3 Si–H bonds stretched by over 18%, and so has gone part of the way to a reaction."]}, "run_times": ["the RPA on PBEsol's orbitals, in the DFT code, 2 runs (64 to 69 atoms): 236 to 250 s each on one H200.", "the RPA on PBEsol's orbitals, for the free adsorbate, in the DFT code (5 atoms): 13 s on one H200."]}